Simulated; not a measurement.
{"formula": "Mg2Zn3SeS4", "space_group": "I-4m2", "property": "point defect", "of": {"defect": "Se vacancy"}, "method": {"name": "HSE06 supercell at one k-point, with the atoms held where r²SCAN left them after a search in PBEsol, and corrected for its size", "program": "VASP 6.6.1, with our DFT code for the band gap and the permittivities, and pydefect 0.10.1 for the correction", "known_error": "Seven anion vacancies' levels were 0.5 eV from measured ones on average."}, "notes": ["Charges from +2 to −2 were calculated, in a supercell of 90 atoms whose images lie 11.7 Å apart. There, at one mean-value k-point, away from Γ, VASP relaxed 13 defect structures with PBEsol, and then, with r²SCAN, the best at each charge that the defect held. A relaxation stops, often at its first step in the second functional, once it is predicted to gain under 4 meV more in the first or 8 meV in the second, and that gain is counted. One that runs out of steps may have up to 50 meV left. The size correction (after Kumagai and Oba) uses a static permittivity of 7.5 to 7.9 by axis.", "The remaining notes are on the crystal's structure and ground state.", "The gap in r²SCAN is typically 20 to 30% too narrow, by our tests."], "caution": "Some of these results are doubtful; see the notes after them.", "values": {"host_band_gap_eV": 3.53, "stable_charges": [2, 0, -1], "further_charges_may_be_stable": true, "transition_levels": [{"charges": "+2/0", "above_valence_band_eV": 1.68, "below_conduction_band_eV": 1.85}, {"charges": "0/-1", "above_valence_band_eV": 3.39, "below_conduction_band_eV": 0.13}]}, "structure": {"cell": {"a": 3.917, "c": 27.898}, "sites": [["Mg", "4e", 0, 0, 0.1925], ["Zn", "2a", 0, 0, 0], ["Zn", "4e", 0, 0, 0.4066], ["Se", "2c", 0, 0.5, 0.25], ["S", "4f", 0, 0.5, 0.0467], ["S", "4f", 0, 0.5, 0.6403]], "relaxed_in": "r²SCAN", "starting_structure": "a calculated one, made by putting other elements into a structure from the Materials Project or the Crystallography Open Database and relaxing it with the learned potential PET-OMat"}, "ground_state": {"method": "r²SCAN", "program": "our DFT code", "energy_above_hull_meV_per_atom": 41, "magnetic_order": "none"}, "notes_on_the_results": {"notes": ["VASP then ran HSE06 on four of the defect's structures and on the perfect cell, with the atoms held. Those are the states that were stable in r²SCAN or might become so, and the hybrid hasn't tested any other charge. The valence-band top is the perfect cell's highest level, moved by r²SCAN's step from its k-point to the true top, and the gap of 3.5 eV is HSE06's by our DFT code.", "As the Fermi level rises through the gap, the defect's charge goes from +2 to 0, then −1. (+2/0) lies 1.68 eV above the valence-band top and 1.85 eV below the conduction-band bottom. It takes more than one electron at once, but there the charge +1 lies 0.08 eV higher, so near that a negative U isn't shown. (0/−1) lies 3.39 eV above the valence-band top and 0.13 eV below the conduction-band bottom.", "Counting from the valence-band top, the study from r²SCAN's energies, in the same gap, has (+2/0) at 1.73 eV; (0/−1) at 3.36 eV.", "At a charge of +2, its 4 nearest Mg (at first 2.53 Å away) move about 0.6 Å outwards. At a charge of 0, its 4 nearest Mg (at first 2.53 Å away) move about 0.3 Å inwards. At a charge of −1, with one unpaired electron and 51% of the atoms' spin on four Mg, its 4 nearest Mg (at first 2.53 Å away) move about 0.4 Å inwards.", "The study in r²SCAN has these doubts, which the hybrid hasn't tested. With the Fermi level at the conduction-band bottom, S on Se's site and a distant vacancy of S together cost 1.0 eV less, so there this vacancy may turn into such a pair.", "HSE06 often makes so wide a gap too narrow, by a few tenths of an eV or, in the widest, by over 2 eV, so levels may lie further from one edge or both than is given, and one just inside the true gap may be missed."]}, "run_times": {"this_property": ["Our DFT code, r²SCAN single point (10 atoms, 49 k-points): 7 s on 4 vCPUs (AMD EPYC).", "Our DFT code, HSE06 single point with band energies (10 atoms, 49 k-points, bands at 2 k-points): 62 s on 16 vCPUs (AMD EPYC).", "Our DFT code, r²SCAN single point with band energies (10 atoms, 144 k-points, bands at 4 k-points): 10 s on 4 vCPUs (AMD EPYC).", "Our DFT code, r²SCAN DFPT Γ-point phonons, permittivity and Born charges with their ground state (10 atoms, 81 k-points, further k-points of its own for the field's response): 51 s on 4 vCPUs (AMD EPYC 9R45).", "pydefect, finite-size charge corrections, 17 runs: 2 to 4 s each on 4 vCPUs, summing to 40 s.", "Its runs, timed or not, include those on the perfect crystal, and the semilocal search for the defect's structures."]}}